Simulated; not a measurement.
{"material": "amorphous Ta₂O₅", "defect": "interstitial Cu", "method": "These results are calculated by density functional theory, in the hybrid HSE06 unless a key names another functional. The film is modelled by 6 periodic cells, with no surface, which were chosen from 8 for a low energy and a wide gap. First the learned potential PET-MAD-S 1.6 quenched them from the melt at about 70 K/ps, with springs to keep hot anions from pairing. r²SCAN then aged each by keeping whichever of over 100 local disturbances lowered it, and r²SCAN+rVV10 relaxed it to zero stress. Plain r²SCAN then relaxed its atoms once more. Each site is a random hollow of a cell. The film only relaxes about the defect, and isn't melted or annealed with it, so an impurity that was there during growth may be bonded otherwise. The search can move the defect by a bond or more, and to another place at each charge. Our plane-wave PAW DFT code relaxed each charge at fixed volume and spin, first in r²SCAN (500 eV) from distorted starts and from the neighbouring charges' structures, and then in HSE06 (450 eV) from the best of those, at Γ. Spin–orbit coupling and zero-point motion are left out. Charged cells have Kumagai and Oba's correction, and vertical levels that of Gake et al., both in our own code, with the film's dielectric constants from perturbation theory in r²SCAN, at Γ in one to three of its cells.", "known_error": "In our tests, mostly on vacancies, H and main-group guests in oxides and nitrides, a site's thermodynamic level in HSE06 moved by 0.05 eV in VASP at the same structures (root mean square), by 0.2 in a cell four times as large, and by 0.2 with 60% more starts, which moved a mean of six sites by 0.1. Most hardly moved, and a few by 1 eV or more. Those starts moved HSE06's vertical levels by 0.4 eV, and formation energies in both HSE06 and r²SCAN by 0.2, apart from two sites in Si₃N₄. Where we compared them, HSE06's gaps of such cells lay from about 1.5 eV under measured ones (SiO₂ and AlN) to about 1 over (Nb₂O₅), so whether a level near an edge is in a real film's gap isn't settled.", "check_against_measurements": "In HSE06, eleven vertical levels in amorphous oxides were 0.9 eV from measured absorption, photoemission and detrapping energies (root mean square), which misses our bar of 0.6, though an absorption also has the attraction that these leave out. The error in a change was 1.2 eV, against 2.1 for predicting none. HSE06's thermodynamic levels in two silicate glasses failed against redox potentials in melts: under 80% of pairs were in order, and changes were worse than predicting none. A melt compensates each charge and these cells don't, and the errors follow the defect's charge, by about 1 eV for each unit.", "definitions": "A level is the Fermi level at which two relaxed charges are equal in energy, whatever barrier lies between them. A vertical level keeps the atoms of its first charge, and has no attraction between electron and hole. Each method's edges are its own highest filled and lowest empty levels of the same cell with nothing added. They can be tail states, and they and the film's own traps can lie on the miscoordinated atoms that a fast quench leaves. U is the level at which a charge gains an electron less that at which it loses one. It is given only at sites where every carrier is on or beside the defect, and the spin on the Cu changes in both steps with no bond between anions made or broken, so its mean needn't be the difference of the mean levels. A carrier counts as spread if under about half of it lies in a sphere of 15 atoms' volume. So small a cell can't hold a shallow, hydrogen-like state. A state with no unpaired electron is spin-restricted. Each method has its own state of each charge, which is the lowest that it found, except that one with a spread carrier has to be 0.7 eV lower to count, and one with a carrier trapped elsewhere 0.5 eV. Charges that weren't tried can be lower, as the film itself can trap further carriers. A bond is any contact within 0.45 Å of the covalent radii's sum that no third atom bridges at over 80°. Formation energies have the Fermi level at the method's own valence edge, and exchange atoms with fcc Cu. They leave out what the glass itself gained, where undoing the defect shows a gain. If the Cu held all the change, its formal valence would be the charge.", "charges_tried": ["+3", "+2", "+1", "0", "−1"], "sites": 6, "levels": [{"charges": "+3/+2", "above_valence_edge_in_hse06_ev": {"mean": 0.59, "standard_deviation": 0.19, "sites": 6}, "below_conduction_edge_in_hse06_ev": {"mean": 4.29, "standard_deviation": 0.24, "sites": 6}, "above_valence_edge_by_site_in_hse06_ev": [0.39, 0.55, 0.89, 0.52, 0.44, 0.75], "above_valence_edge_in_r2scan_ev": {"mean": 0.37, "standard_deviation": 0.16, "sites": 6}}, {"charges": "+2/+1", "above_valence_edge_in_hse06_ev": {"mean": 2.48, "standard_deviation": 0.3, "sites": 6}, "below_conduction_edge_in_hse06_ev": {"mean": 2.4, "standard_deviation": 0.27, "sites": 6}, "above_valence_edge_by_site_in_hse06_ev": [2.19, 2.46, 2.76, 2.86, 2.5, 2.12], "above_valence_edge_in_r2scan_ev": {"mean": 1.64, "standard_deviation": 0.28, "sites": 6}}, {"charges": "+1/0", "above_valence_edge_in_hse06_ev": {"mean": 4.46, "standard_deviation": 0.14, "sites": 6}, "below_conduction_edge_in_hse06_ev": {"mean": 0.42, "standard_deviation": 0.11, "sites": 6}, "above_valence_edge_by_site_in_hse06_ev": [4.3, 4.36, 4.54, 4.66, 4.37, 4.52], "above_valence_edge_where_all_carriers_are_on_or_beside_the_defect_in_hse06_ev": {"mean": 4.52, "sites": 1}, "above_valence_edge_in_r2scan_ev": {"mean": 3.62, "standard_deviation": 0.12, "sites": 6}, "notes_on_hse06": ["At 5 of the 6 sites a carrier lies mainly on the film's atoms beyond the defect's first neighbours at charge 0, in a trap that the film has anyway or that the defect made."]}, {"charges": "0/−1", "above_valence_edge_in_hse06_ev": {"mean": 4.34, "standard_deviation": 0.22, "sites": 6}, "below_conduction_edge_in_hse06_ev": {"mean": 0.54, "standard_deviation": 0.24, "sites": 6}, "above_valence_edge_by_site_in_hse06_ev": [4.37, 4.12, 4.46, 4.32, 4.67, 4.1], "above_valence_edge_where_all_carriers_are_on_or_beside_the_defect_in_hse06_ev": {"mean": 4.1, "sites": 1}, "above_valence_edge_in_r2scan_ev": {"mean": 3.54, "standard_deviation": 0.23, "sites": 6}, "notes_on_hse06": ["At 4 of the 6 sites a carrier lies mainly on the film's atoms beyond the defect's first neighbours at charge 0 and −1, in a trap that the film has anyway or that the defect made.", "At 1 of the 6 sites a carrier lies mainly on the film's atoms beyond the defect's first neighbours at charge 0, in a trap that the film has anyway or that the defect made."]}, {"charges": "+1/−1", "above_valence_edge_in_hse06_ev": {"mean": 4.4, "standard_deviation": 0.12, "sites": 6}, "below_conduction_edge_in_hse06_ev": {"mean": 0.48, "standard_deviation": 0.13, "sites": 6}, "above_valence_edge_by_site_in_hse06_ev": [4.34, 4.24, 4.5, 4.49, 4.52, 4.31], "above_valence_edge_where_all_carriers_are_on_or_beside_the_defect_in_hse06_ev": {"mean": 4.41, "standard_deviation": 0.13, "sites": 2}, "above_valence_edge_in_r2scan_ev": {"mean": 3.58, "standard_deviation": 0.11, "sites": 6}, "notes_on_hse06": ["At 4 of the 6 sites a carrier lies mainly on the film's atoms beyond the defect's first neighbours at charge −1, in a trap that the film has anyway or that the defect made."]}], "vertical_levels": [{"from_charge": "+3", "to_charge": "+2", "above_valence_edge_in_hse06_ev": {"mean": 1.89, "standard_deviation": 0.23, "sites": 6}, "below_conduction_edge_in_hse06_ev": {"mean": 2.99, "standard_deviation": 0.29, "sites": 6}, "above_valence_edge_by_site_in_hse06_ev": [1.73, 1.85, 2.3, 1.75, 1.69, 2.03]}, {"from_charge": "+2", "to_charge": "+1", "above_valence_edge_in_hse06_ev": {"mean": 3.82, "standard_deviation": 0.25, "sites": 6}, "below_conduction_edge_in_hse06_ev": {"mean": 1.06, "standard_deviation": 0.21, "sites": 6}, "above_valence_edge_by_site_in_hse06_ev": [3.66, 3.65, 3.94, 4.2, 3.95, 3.54]}, {"from_charge": "+1", "to_charge": "+2", "above_valence_edge_in_hse06_ev": {"mean": 0.99, "standard_deviation": 0.48, "sites": 6}, "below_conduction_edge_in_hse06_ev": {"mean": 3.89, "standard_deviation": 0.47, "sites": 6}, "above_valence_edge_by_site_in_hse06_ev": [0.92, 0.67, 1.57, 1.52, 0.95, 0.34]}, {"from_charge": "0", "to_charge": "+1", "above_valence_edge_in_hse06_ev": {"mean": 3.21, "sites": 1}, "below_conduction_edge_in_hse06_ev": {"mean": 1.67, "sites": 1}, "above_valence_edge_by_site_in_hse06_ev": [null, null, null, null, null, 3.21], "notes_on_hse06": ["At 5 of the 6 sites there is no value, as a carrier lay away from the defect, the orbital nearest the gap wasn't the defect's, the changed state wasn't found on it, or a calculation failed. The mean leaves such sites out."]}, {"from_charge": "−1", "to_charge": "0", "above_valence_edge_in_hse06_ev": {"mean": 2.7, "standard_deviation": 0.21, "sites": 2}, "below_conduction_edge_in_hse06_ev": {"mean": 2.13, "standard_deviation": 0.15, "sites": 2}, "above_valence_edge_by_site_in_hse06_ev": [null, null, 2.55, null, null, 2.86], "notes_on_hse06": ["At 4 of the 6 sites there is no value, as a carrier lay away from the defect, the orbital nearest the gap wasn't the defect's, the changed state wasn't found on it, or a calculation failed. The mean leaves such sites out."]}], "u_by_charge_in_hse06_ev": {"+2": {"mean": 1.89, "standard_deviation": 0.32, "sites": 6}, "+1": {"mean": 2.41, "sites": 1}, "0": {"mean": -0.42, "sites": 1}}, "states_in_hse06": [{"charge": "+3", "sites_by_where_its_carriers_lie": {"on or beside the defect": 6}, "sites_where_it_is_the_lowest_of_the_charges_tried_somewhere_in_the_gap": 6, "sites_by_unpaired_electrons": {"0": 6}, "bonds_of_the_added_Cu": {"O": {"mean_number": 4.3, "mean_length_angstrom": 1.87}}, "formation_energy_in_r2scan_ev": {"mean": -3.55, "standard_deviation": 0.57, "sites": 6}}, {"charge": "+2", "sites_by_where_its_carriers_lie": {"on or beside the defect": 6}, "sites_where_it_is_the_lowest_of_the_charges_tried_somewhere_in_the_gap": 6, "sites_by_unpaired_electrons": {"1": 6}, "sites_by_element_with_most_spin": {"Cu": 6}, "spin_on_the_added_Cu_where_the_state_has_unpaired_electrons": {"mean": 0.74, "standard_deviation": 0.02, "sites": 6}, "bonds_of_the_added_Cu": {"O": {"mean_number": 4.2, "mean_length_angstrom": 2.0}}, "formation_energy_in_r2scan_ev": {"mean": -3.18, "standard_deviation": 0.51, "sites": 6}}, {"charge": "+1", "sites_by_where_its_carriers_lie": {"on or beside the defect": 6}, "sites_where_it_is_the_lowest_of_the_charges_tried_somewhere_in_the_gap": 6, "sites_by_unpaired_electrons": {"0": 6}, "bonds_of_the_added_Cu": {"O": {"mean_number": 3.0, "mean_length_angstrom": 2.01}}, "formation_energy_in_r2scan_ev": {"mean": -1.54, "standard_deviation": 0.33, "sites": 6}}, {"charge": "0", "sites_by_where_its_carriers_lie": {"some trapped elsewhere in the film": 5, "on or beside the defect": 1}, "sites_where_it_is_the_lowest_of_the_charges_tried_somewhere_in_the_gap": 2, "sites_by_unpaired_electrons": {"1": 6}, "sites_by_element_with_most_spin": {"Ta": 6}, "the_guests_spin_and_bonds_are_of": "the 1 of these sites with no carrier elsewhere", "spin_on_the_added_Cu_where_the_state_has_unpaired_electrons": {"mean": 0.15, "sites": 1}, "bonds_of_the_added_Cu": {"O": {"mean_number": 3.0, "mean_length_angstrom": 2.1}}, "formation_energy_in_r2scan_ev": {"mean": 2.08, "standard_deviation": 0.32, "sites": 6}}, {"charge": "−1", "sites_by_where_its_carriers_lie": {"some trapped elsewhere in the film": 4, "on or beside the defect": 2}, "sites_where_it_is_the_lowest_of_the_charges_tried_somewhere_in_the_gap": 6, "sites_by_unpaired_electrons": {"0": 6}, "the_guests_spin_and_bonds_are_of": "the 2 of these sites with no carrier elsewhere", "bonds_of_the_added_Cu": {"O": {"mean_number": 2.5, "mean_length_angstrom": 2.15}, "Ta": {"mean_number": 1.0, "mean_length_angstrom": 2.56}}, "formation_energy_in_r2scan_ev": {"mean": 5.62, "standard_deviation": 0.15, "sites": 6}}], "film": {"cells": 6, "atoms_in_a_cell": {"O": 75, "Ta": 30}, "atoms_of_all_its_cells_by_number_of_bonds_in_r2scan": {"O": {"2": 305, "3": 144, "4": 1}, "Ta": {"4": 2, "5": 50, "6": 109, "7": 18, "8": 1}}, "density_in_r2scan_rvv10_g_per_cm3": 7.66, "static_dielectric_constant_in_r2scan": 22.49, "electronic_dielectric_constant_in_r2scan": 4.44, "gap_in_hse06_ev": 4.88, "gap_in_r2scan_ev": 3.78, "cells_found_to_trap_one_hole_stably_with_nothing_added_in_hse06": "6 of 6", "level_of_that_hole_above_valence_edge_in_hse06_ev": {"mean": 1.01, "standard_deviation": 0.08, "sites": 6}, "cells_found_to_trap_one_electron_stably_with_nothing_added_in_hse06": "6 of 6", "level_of_that_electron_above_valence_edge_in_hse06_ev": {"mean": 4.6, "standard_deviation": 0.14, "sites": 6}}, "run_times": ["a batch of r²SCAN relaxations in our DFT code, 173 runs (105 to 106 atoms): 13 to 951 s each on 16 vCPUs (AMD EPYC, Intel Xeon).", "a batch of HSE06 relaxations in our DFT code, 47 runs (105 to 106 atoms): 35 to 713 s each on 16 vCPUs (AMD EPYC).", "a batch of HSE06 single points in our DFT code, 6 runs (106 atoms): 199 to 335 s each on 16 vCPUs (AMD EPYC)."]}